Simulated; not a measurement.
{"formula": "Ca3Al2Si3O12", "space_group": "Ia-3d", "property": "the electronic and static permittivities, Born charges and optical vibrations at Γ", "method": {"name": "the dielectric response, starting from the crystal as relaxed in BLYP", "program": "our DFT code", "run_in": "BLYP", "as_run": ["Our DFT code calculated the response to a field and the vibrations at Γ by perturbation theory in BLYP, for the relaxed crystal."], "by_quantity": ["birefringence: BLYP, of the electrons alone, at long wavelengths; in size", "refractive index: BLYP, of the electrons alone, at long wavelengths"], "in_general": "Perturbation theory gives the electronic permittivity and, except in most magnets, the Born charges. Where it can't take the ground state's functional, another stands in. Harmonic vibrations give the ions' part. Against measurements, r²SCAN's electronic permittivity was typically 5% off (HSE06's 2%), at worst 31% high or 66% low, and the top frequency 3%. Across 120 crystals, r²SCAN's static permittivity was typically 4% off below 20, and 21% above. Our DFT code gives the electrons' response and force constants. A repeat uses VASP. Our own scripts take slopes where runs give only forces or Berry phases, impose symmetry and sum rules, find the modes, and apply Gonze and Lee's formulas."}, "notes": ["Our DFT code calculated the response to a field and the vibrations at Γ by perturbation theory in BLYP, for the relaxed crystal."], "values": {"electronic_permittivity": 3.16, "static_permittivity": 10.1, "refractive_index": 1.778, "birefringence": 0, "lowest_optical_vibration_at_Γ_in_cm⁻¹": 136, "highest_vibration_at_Γ_without_the_longitudinal_shift_in_cm⁻¹": 947, "highest_vibration_at_Γ_with_the_longitudinal_shift_in_cm⁻¹": 947}, "structure": {"cell": {"a": 12.045}, "sites": [["Ca", "24c", 0.125, 0, 0.25], ["Al", "16a", 0, 0, 0], ["Si", "24d", 0.375, 0, 0.25], ["O", "96h", 0.0381, 0.044, 0.6516]], "relaxed_in": "BLYP", "starting_structure": "a measured one from the Crystallography Open Database"}, "notes_on_the_results": {"notes": ["Electronic permittivity ε∞, with the ions held: 3.16. Well below the gap and above the vibrations, the mean gives a refractive index of 1.778.", "Born charges in e, as means over directions: Ca +2.41 (principal values +2.08, +2.43 and +2.71), Al +3.24 (principal values +2.87, +3.42 and +3.42), Si +3.16, O −1.93 (principal values −2.52, −1.69 and −1.58).", "Static permittivity, with the ions free and the cell held: 10.1. Of the 6.90 that the ions add to the mean, 2.40 comes from the vibration at 402 cm⁻¹ (kinetic energy 44% Al, 34% O and 19% Ca), 1.23 from that at 358 cm⁻¹ (48% Al and 43% O) and 0.75 from that at 167 cm⁻¹ (38% O, 36% Ca, 14% Al and 12% Si). The lowest vibration that adds 0.1 or more is at 136 cm⁻¹ (77% Ca, 11% Al and 11% O), and adds 0.57. The polar vibrations' mean frequency, weighted by what each adds and taken over inverse squares, is 257 cm⁻¹.", "Optical vibrations at Γ, without the longitudinal shift, run from 136 to 947 cm⁻¹, and number 237. The lowest one's kinetic energy is 77% Ca, 11% Al and 11% O, and the highest one's 59% O and 40% Si. With the field that a long polar wave brings, the polar vibrations reach 940 cm⁻¹ at most, so the highest frequency is still the 947 of one that isn't polar."]}, "run_times": {"this_calculation": ["Our DFT code, BLYP DFPT Γ-point phonons, permittivity and Born charges with their ground state (80 atoms, 3×3×3 k-mesh, 3×3×3 k-mesh for the density and further k-points of its own for the field's response): 2.1 min on 16 vCPUs (AMD EPYC)."]}}